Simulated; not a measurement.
{"formula": "CoCl2", "space_group": "R-3m", "property": "each d shell's own U and V, and the gap and moments with them", "method": {"name": "linear response for U and V in r²SCAN, starting from the crystal as relaxed in r²SCAN+U+rVV10 (U = 2.3 eV on Co)", "program": "dft", "settings": {"element": "Co"}, "run_in": "r²SCAN+U+V", "as_run": ["The DFT code calculated U and V by linear response in r²SCAN, from small finite shifts of the levels, in the ground state's magnetic order and with no atom moved, and repeated that until they were self-consistent."], "by_quantity": ["band gap, spin moment of Co: r²SCAN with its own U and V"], "in_general": "U, the repulsion within a d shell, and V, that with the ligands' p shells, come from their occupations' response to shifted levels, self-consistently in r²SCAN, on the ground state's structure and magnetic order. A U belongs to its functional and orbitals, here the 2+ ions'. Gaps missed measured ones by 0.4 eV on average in chlorides, bromides and chalcogenides, and 1 in oxides. MnF₂'s is over 3 eV too narrow. The DFT code calculates the states, their responses and each U and V. Our own scripts take means, gaps and orbitals' shares from its outputs, and the middle of any V that it gives only as a range.", "caveats": ["U and V are calculated, but the orbitals on which they act were chosen here partly for giving gaps nearer to some measured ones, perhaps including this crystal's."]}, "notes": ["The DFT code calculated U and V by linear response in r²SCAN, from small finite shifts of the levels, in the ground state's magnetic order and with no atom moved, and repeated that until they were self-consistent."], "values": {"mean_U_by_linear_response_in_r²SCAN_in_eV": 5.18, "mean_V_to_the_ligands_by_linear_response_in_r²SCAN_in_eV": -0.03, "band_gap_by_r²SCAN+U+V_in_eV": 4.59, "band_gap_by_r²SCAN+U_with_its_own_U_and_no_V_in_eV": 4.59, "largest_moment_of_an_atom_by_r²SCAN+U+V_in_μB": 2.74}, "structure": {"cell": {"a": 3.555, "c": 17.177}, "sites": [["Co", "3a", 0, 0, 0], ["Cl", "6c", 0, 0, 0.2559]], "relaxed_in": "r²SCAN+U+rVV10 (U = 2.3 eV on Co)", "starting_structure": "a measured one from the Crystallography Open Database"}, "notes_on_the_results": {"notes": ["U: Co 5.18 eV. V: Co–Cl −0.03 eV at 2.45 Å. Where the d atoms and their ligands form no network in three dimensions, as here, the response fixes U − V much better than either, and V can come out near zero or under it.", "Even in the doubled cell that was used, the shifted atom repeats every 7.1 Å, so U and V may not have fully converged.", "Raising the d levels of one Co atom drives electrons out of its shell at 0.0560 per eV with the potential held, and at 0.0422 once the other electrons have responded. U is roughly the difference of those two rates' reciprocals.", "Occupations of the natural d orbitals, out of 1: Co, 7.17 electrons, majority 1.00 × 5 and minority 0.99 × 2, 0.09 × 2, 0.02.", "Band gap: U and V give 4.59 eV, the same U alone gives 4.59 eV, and plain r²SCAN gives 1.57 eV.", "Moments within atomic spheres, with U and V, with the same U alone and with neither, in turn: Co 2.74, 2.74 and 2.61 μB.", "Within 0.3 eV of the k-mesh's band edges, the valence band is 90% Cl p and 10% Co d, and the conduction band 94% Co d. Here d is counted on the 2+ ions' orbitals."]}, "run_times": {"this_calculation": ["r²SCAN+U+V self-consistent Hubbard parameters by finite-difference linear response in the cell and a supercell, with ground states and bands (48 atoms, 4 k-points, spin-polarised): 25 min on 16 vCPUs (Intel Xeon)."]}}